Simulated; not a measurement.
{"formula": "ScWN3", "space_group": "P2_1/m", "property": "point defect", "of": {"defect": "interstitial N"}, "method": {"name": "HSE06 supercell at one k-point, with the atoms held where r²SCAN left them after a search in PBEsol, and corrected for its size", "program": "VASP 6.6.1, with our DFT code for the band gap and the permittivities, and pydefect 0.10.1 for the correction"}, "notes": ["Charges from +3 to −3 were calculated, in a supercell of 80 atoms whose images lie 10.6 Å apart. There, at one mean-value k-point, away from Γ, VASP relaxed 25 defect structures with PBEsol, and then, with r²SCAN, the best at each charge that the defect held. A relaxation stops, often at its first step in the second functional, once it is predicted to gain under 4 meV more in the first or 8 meV in the second, and that gain is counted. One that runs out of steps may have up to 50 meV left. The size correction (after Kumagai and Oba) uses a static permittivity of 14 to 24 by axis.", "VASP then ran HSE06 on seven of the defect's structures and on the perfect cell, with the atoms held. Those are the states that were stable in r²SCAN or might become so, and the hybrid hasn't tested any other charge. The valence-band top is the perfect cell's highest level, moved by r²SCAN's step from its k-point to the true top, and the gap of 2.6 eV is HSE06's by our DFT code. These values leave out spin–orbit coupling, which hardly changes the ground state's gap.", "The search stops at a charge of +3, though the defect has more electrons to lose. So a level may be missing where the Fermi level is low.", "Each charge's spin was chosen at a k-point that splits degenerate levels, and in PBEsol unless another came close there, so a higher one may be the true one. Only its likeliest places were calculated, so a lower one may have been missed. Only the nearest neighbours are listed, so longer bonds may be left out.", "The remaining notes are on the crystal's structure and ground state.", "The gap in r²SCAN is typically 20 to 30% too narrow, by our tests."], "caution": "Some of these results are doubtful; see the notes after them.", "structure": {"cell": {"a": 5.319, "b": 3.466, "c": 7.907, "beta": 107.91}, "sites": [["Sc", "2e", 0.0291, 0.25, 0.3276], ["W", "2e", 0.4823, 0.25, 0.8165], ["N", "2e", 0.2062, 0.25, 0.606], ["N", "2e", 0.6291, 0.25, 0.1129], ["N", "2e", 0.783, 0.25, 0.759]], "relaxed_in": "r²SCAN", "starting_structure": "a calculated one from the Open Quantum Materials Database"}, "values": {"host_band_gap_eV": 2.58, "stable_charges": [3, 1, 0, -1], "further_charges_may_be_stable": true, "transition_levels": [{"charges": "+3/+1", "above_valence_band_eV": 1.01, "below_conduction_band_eV": 1.58}, {"charges": "+1/0", "above_valence_band_eV": 1.58, "below_conduction_band_eV": 1.0}, {"charges": "0/-1", "above_valence_band_eV": 2.36, "below_conduction_band_eV": 0.22}]}, "ground_state": {"method": "r²SCAN", "program": "our DFT code", "energy_above_hull_meV_per_atom": 4, "magnetic_order": "none"}, "notes_on_the_results": {"notes": ["As the Fermi level rises through the gap, the defect's charge goes from +3 to +1, then 0, then −1. (+3/+1) lies 1.01 eV above the valence-band top and 1.58 eV below the conduction-band bottom. It takes more than one electron at once (negative U), and there the charge +2 lies 0.12 eV higher. (+1/0) lies 1.58 eV above the valence-band top and 1.00 eV below the conduction-band bottom. (0/−1) lies 2.36 eV above the valence-band top and 0.22 eV below the conduction-band bottom.", "Counting from the valence-band top, the study from r²SCAN's energies, in the same gap, has (+3/+1) at 1.00 eV; (+1/0) at 1.52 eV; (0/−1) at 2.28 eV; (−1/−3) at 2.46 eV.", "At a charge of −1, it has 1 N at 1.41 Å. At a charge of 0, with one unpaired electron and 75% of the atoms' spin on two N, it has 1 N at 1.36 Å, and one N atom has moved 0.8 Å away from it. At a charge of +1, it has 1 N at 1.23 Å. At a charge of +3, it has 1 N at 1.14 Å.", "At a charge of +3, HSE06 leaves a force of 2.1 eV/Å, net of any in the perfect cell, on an atom, so that state might gain up to some tenths of an eV by relaxing.", "HSE06 often makes so wide a gap too narrow, by a few tenths of an eV or, in the widest, by over 2 eV, so levels may lie further from one edge or both than is given, and one just inside the true gap may be missed."], "on_the_method": {"known_error": "This sort of defect wasn't checked systematically, but donors' levels deeper than 0.1 eV were 0.3 eV from measured ones on average, and anion vacancies' 0.5 eV."}}, "run_times": {"this_property": ["Our DFT code, r²SCAN single point (10 atoms, 72 k-points): 7 s on 4 vCPUs (AMD EPYC).", "Our DFT code, HSE06 single point with band energies (10 atoms, 72 k-points, bands at 4 k-points): 72 s on 16 vCPUs (AMD EPYC).", "Our DFT code, r²SCAN single point with band energies (10 atoms, 150 k-points, bands at 4 k-points): 8 s on 4 vCPUs (AMD EPYC).", "Our DFT code, r²SCAN DFPT Γ-point phonons, permittivity and Born charges with their ground state (10 atoms, 120 k-points, further k-points of its own for the field's response): 31 s on 16 vCPUs (AMD EPYC).", "pydefect, finite-size charge corrections, 35 runs: 2 to 4 s each on 4 vCPUs, summing to 82 s.", "Its runs, timed or not, include those on the perfect crystal, and the semilocal search for the defect's structures."]}}